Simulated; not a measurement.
{"formula": "MnIrZnGa", "space_group": "F-43m", "property": "magnetic moments under pressure", "method": {"name": "r²SCAN, from cells of slightly less and more volume with the shape and atoms relaxed, at 0 K", "program": "dft", "known_error": "In our tests of r²SCAN on three strongly magnetic metals, the net moment's fall with pressure was within 12% of the measured one in two of them, but three times too small in YFe₂, and in 29 crystals whose d ln m/d ln V was 1 or more, another meta-GGA found no magnetic order in half, and typically differed by a factor of two in the rest."}, "notes": ["The values leave out spin–orbit coupling.", "The remaining notes are on the crystal's structure and ground state.", "r²SCAN can give a metal moments that are too large, or that the real one lacks, and can choose the wrong order."], "caution": "Some of these results are doubtful; see the notes after them.", "values": {"log_moment_slope_with_log_volume": 0.52, "hydrostatic_bulk_modulus_GPa": 166}, "structure": {"cell": {"a": 6.052}, "sites": [["Mn", "4a", 0, 0, 0], ["Ir", "4b", 0.5, 0.5, 0.5], ["Zn", "4c", 0.25, 0.25, 0.25], ["Ga", "4d", 0.75, 0.75, 0.75]], "relaxed_in": "r²SCAN", "starting_structure": "a calculated one from the Open Quantum Materials Database"}, "ground_state": {"method": "r²SCAN", "program": "dft", "energy_above_hull_meV_per_atom": 24, "magnetic_order": "ferromagnetic"}, "notes_on_the_results": {"notes": ["With 2% less and more volume (steps of 0.02 in ln V), and the shape and atoms relaxed, in the same magnetic order, the pressure changes by +3.47 and −3.17 GPa, which is a bulk modulus of 166 GPa.", "The integral of the spin density's size, which is 1.10 μB per atom, changes by −1.06% when squeezed and by +1.00% when stretched, so d ln m/d ln V is 0.52. The net moment changes by −0.036 and +0.033 μB per formula unit.", "In this method a strain lowers the structure's energy, so it is mechanically unstable, and these results are for it with its symmetry kept."]}, "run_times": {"this_property": ["r²SCAN relaxation in a fixed cell, 3 runs (4 atoms, 16×16×16 k-mesh, spin-polarised, 1 step): 9 to 15 s each on 16 vCPUs (Intel Xeon), summing to 35 s."]}}